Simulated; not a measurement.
{"formula": "Cu2In2Te3S", "space_group": "C2", "property": "point defect", "of": {"defect": "Cu vacancy"}, "method": {"name": "DD-RSH-CAM supercell at one k-point, with the atoms held where r²SCAN+rVV10 left them after a search in PBEsol, and corrected for its size", "program": "VASP 6.6.1, with our DFT code for the band gap and the permittivities, and pydefect 0.10.1 for the correction", "known_error": "This sort of defect wasn't checked systematically, but donors' levels deeper than 0.1 eV were 0.4 eV from measured ones on average, and anion vacancies' 0.2 eV."}, "notes": ["Those differ slightly, which adds to the error of any difference between the runs, and can by itself fail a check.", "A shallow level's depth isn't the hybrid's own, since the model takes its mass and permittivity from the study in r²SCAN.", "The remaining notes are on the crystal's structure and ground state.", "r²SCAN+rVV10 puts Cu's and Ag's filled d levels too high, so such a compound's gap is typically 0.6 to 1.1 eV too narrow, and can close.", "With spin–orbit coupling a gap in r²SCAN+rVV10 is usually too narrow, so it needn't be nearer the real one than the gap without."], "caution": "Some of these results are doubtful; see the notes after them.", "structure": {"cell": {"a": 13.473, "b": 6.014, "c": 6.04, "beta": 116.6}, "sites": [["Cu", "4c", 0.1131, 0, 0.8351], ["In", "4c", 0.1203, 0.4564, 0.3844], ["Te", "2a", 0, 0.759, 0], ["Te", "4c", 0.2492, 0.7257, 0.7884], ["S", "2b", 0, 0.2036, 0.5]], "relaxed_in": "r²SCAN+rVV10", "starting_structure": "a calculated one from the Open Quantum Materials Database"}, "values": {"host_band_gap_eV": 1.24, "stable_charges": [0, -1], "transition_levels": [{"charges": "0/-1", "above_valence_band_eV": 0.03, "below_conduction_band_eV": 1.21, "kind": "shallow acceptor"}]}, "ground_state": {"method": "r²SCAN+rVV10", "program": "our DFT code", "energy_above_hull_meV_per_atom": 20, "magnetic_order": "none"}, "notes_on_the_results": {"notes": ["Charges from +1 to −1 were calculated, in a supercell of 48 atoms whose images lie 11.3 Å apart. There, at one mean-value k-point, away from Γ, VASP relaxed six defect structures with PBEsol, and then, with r²SCAN+rVV10, the best at each charge that the defect held. A relaxation stops, often at its first step in the second functional, once it is predicted to gain under 4 meV more in the first or 8 meV in the second, and that gain is counted. One that runs out of steps may have up to 50 meV left. The size correction (after Kumagai and Oba) uses a static permittivity of 12.5 to 13.7 by axis, from our DFT code's perturbation theory with r²SCAN. That functional gives this crystal a direct gap of only 0.45 eV, so the permittivity is a rough one, from a coarse k-mesh that avoids the points of high symmetry.", "VASP then ran DD-RSH-CAM on two of the defect's structures and on the perfect cell, with the atoms held. Those are the states that were stable in r²SCAN or might become so, and the hybrid hasn't tested any other charge. The valence-band top is the perfect cell's highest level, moved by r²SCAN's step from its k-point to the true top, and the gap of 1.2 eV is DD-RSH-CAM's by our DFT code. These values leave out spin–orbit coupling, which narrows the ground state's gap by 0.12 eV. DD-RSH-CAM's share of exact exchange falls from 100% at short range to 9% at long range, which is the inverse of the crystal's electronic permittivity, and is half way between at 0.4 Å. In our tests DD-RSH-CAM gives Cu₂O its measured gap, but makes those of CuCl, CuBr and CuI 0.5 to 0.8 eV too wide.", "As the Fermi level rises through the gap, the defect's charge goes from 0 to −1. (0/−1) is shallow: no deeper state of its hole was found, and a hydrogen-like model with a calculated band mass of 0.42 free-electron masses binds it by roughly 0.034 eV. No positive state was found to be stable in the gap.", "Counting from the valence-band top, the study from r²SCAN+rVV10's energies, in HSE06's gap of 1.0 eV, has (0/−1) shallow, about 0.034 eV from the valence-band top by a hydrogen-like model.", "At a charge of −1, its nearest S (at first 2.27 Å away) moves by under 0.05 Å on average, and its 3 nearest Te (at first 2.57 to 2.60 Å away) move about 0.15 Å inwards.", "In DD-RSH-CAM some of the charge is in a band at a charge of 0, so that state is left out.", "These further numbers aren't settled. A state at a charge of 0 isn't counted, since some of the charge is in a band. If it is counted, then by DD-RSH-CAM's own states, at 0 and −1, (0/−1) lies 0.14 eV above the valence-band top. The energy of so spread a hole depends on the cell. At its one k-point, the perfect crystal's highest filled level lies 0.12 eV below the valence-band top, and the hole gains up to 0.15 eV by exchange with itself."]}, "run_times": {"this_property": ["Our DFT code, r²SCAN DFPT permittivity and Born charges with their ground state (8 atoms, 200 k-points, further k-points of its own for the field's response): 7 s on one H100 GPU.", "Our DFT code, RPA@r²SCAN dielectric matrix at one q-point with its ground state (8 atoms, 4 k-points, 913 empty bands, 150 eV screening cutoff): 24 s on 16 vCPUs (AMD EPYC).", "Our DFT code, DD-RSH-CAM single point (8 atoms, 75 k-points): 2.3 min on 16 vCPUs (Intel Xeon).", "Our DFT code, DD-RSH-CAM's screened stand-in single point with band energies (8 atoms, 75 k-points, bands at 1 k-point): 2.1 min on 16 vCPUs (AMD EPYC).", "Our DFT code, r²SCAN single point, 2 runs (8 atoms): 14 s (50 k-points) and 20 s (200 k-points) on 4 vCPUs.", "Our DFT code, r²SCAN single point with band energies, 3 runs (8 atoms): from 10 s (5×5×5 k-mesh, bands at 4 k-points) to 40 s (96 k-points, bands at 194 k-points) on 4 vCPUs, summing to 67 s.", "Our DFT code, HSE06 single point with band energies (8 atoms, 75 k-points, bands at 1 k-point): 2.0 min on 16 vCPUs (Intel Xeon).", "Our DFT code, HSE06 single point (8 atoms, 75 k-points): 62 s on 16 vCPUs (AMD EPYC).", "Our DFT code, r²SCAN DFPT permittivity and Born charges with their ground state (8 atoms, 48 k-points): 6.6 min on 4 vCPUs (AMD EPYC 9R45).", "Our DFT code, r²SCAN DFPT Γ-point phonons with their ground state (8 atoms, 48 k-points): 29 min on 4 vCPUs (AMD EPYC 9R45).", "pydefect, finite-size charge corrections, 6 runs: 2 to 3 s each on 4 vCPUs (AMD EPYC), summing to 15 s.", "Its runs, timed or not, include those on the perfect crystal, and the semilocal search for the defect's structures."]}}